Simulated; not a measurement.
{"material": "amorphous Si₄₇Te₅₃", "family": "infrared chalcogenide glasses", "design": {"base": "Te", "second": "Si", "second_percent": 47, "third": null, "third_percent": 0, "fourth": null, "fourth_percent": 0}, "nominal_atomic_percent": {"Si": 47.0, "Te": 53.0}, "method": "One cell of this glass, which learned potentials quenched from the melt and DFT then relaxed. One cell's values scatter about the glass's. The melts were cooled under a load, which was chosen to bring six trial glasses near their measured densities. So fast a quench leaves more disorder than a real glass has, and the composition may really crystallise or unmix. VASP then calculated the cells in r²SCAN+rVV10 at one k-point, without spin. A learned potential proposes how the ions follow a strain or a field, and directions in which it slides are pinned. That can leave one cell's modulus a fifth too high. The moduli are Voigt's averages, an upper bound. Neighbours are counted within 0.4 Å of the sum of their covalent radii but not across four-membered rings, and their means are over the atoms. The mean bond length averages each kind of bond's median. The formation energy is from the elements' crystals and molecules, with no correction. The electrons' responses are plain r²SCAN's. The spectrum is of independent electrons on a finer mesh, with the empty bands raised by HSE06's shift. Tauc's line is fitted where α is 100,000 to 400,000 per cm. The index is at 1550 nm, from that spectrum alone. The index leaves out the defects' absorption, below the Tauc gap or under 0.25 eV in r²SCAN. A nearly gapless cell's index can be a fifth from the others'.", "check_against_measurements": {"summary": "Against measurements on chalcogenide films and glasses, this method's mean error, and its root-mean-square error in a change, were: density 3% low and 4% (32 cases, and 1 with no value); Young's modulus 14% low and 20% (32 cases); index 7% high and 11% (18 cases); dielectric constant κ 4% high and 24% (8 cases, and 2 with no value); Tauc gap 22% low and 29% (27 cases). Over amorphous materials of all sorts, they were 1% high and 2% for 50 bond lengths, and 1% high and 13% for 53 coordination numbers. Between like materials the Tauc gap did no better than predicting no change. There were too few cases to judge dielectric constant κ. No formation energy or thermal conductivity was compared.", "properties": {"density": {"bar": "met", "least_change_taken_as_resolved": "10%"}, "Young's modulus": {"bar": "missed, with an error in a change of 20%, against a bar of 13% and 44% for predicting no change", "least_change_taken_as_resolved": "22%"}, "refractive index": {"bar": "missed, with an error in a change of 11%, against a bar of 3.5% and 22% for predicting no change", "least_change_taken_as_resolved": "13%"}, "mean bond length": {"bar": "missed, with an error in a change of 2.7% among films, against a bar of 2% and 22% for predicting no change", "least_change_taken_as_resolved": "4%"}, "mean coordination number": {"bar": "missed, with an error in a change of 13% (15% among films), against a bar of 10% and 69% for predicting no change", "least_change_taken_as_resolved": "17%"}}, "failed": {"Tauc gap, between like materials": "an error in a change of 29%, against a bar of 9% and 24% for predicting no change"}}, "atoms_in_the_cell": {"Si": 47, "Te": 53}, "density_g_per_cm3": 4.134, "youngs_modulus_gpa": 27.693, "mean_coordination": 2.94, "mean_bond_length_angstrom": 2.49, "formation_energy_ev_per_atom": 0.037, "bulk_modulus_gpa": 19.83, "shear_modulus_gpa": 10.926, "failures": [], "structure_from_the_learned_potential": {"cubic_cell_side_angstrom": 14.816, "positions_angstrom": {"Si": [[1.5, 10.516, 13.987], [0.27, 12.575, 2.674], [0.163, 11.877, 8.345], [12.738, 7.461, 4.798], [4.899, 13.453, 2.678], [9.484, 7.662, 6.821], [14.126, 5.615, 7.754], [3.17, 0.103, 1.996], [8.559, 13.573, 5.697], [14.109, 1.138, 14.793], [10.901, 14.638, 8.59], [5.983, 13.039, 14.252], [14.384, 7.156, 13.734], [6.096, 4.968, 2.96], [1.736, 5.478, 11.092], [7.456, 6.951, 0.072], [2.34, 14.194, 14.712], [5.075, 5.039, 7.24], [3.965, 13.383, 13.228], [3.365, 11.219, 12.514], [11.056, 8.459, 14.317], [6.976, 14.456, 2.466], [12.866, 2.595, 7.23], [7.58, 5.462, 4.691], [2.614, 11.577, 10.257], [11.537, 12.695, 7.418], [5.721, 13.739, 9.656], [7.138, 4.38, 12.529], [7.715, 12.823, 10.468], [9.477, 11.755, 6.919], [6.383, 14.442, 5.831], [3.588, 2.418, 1.717], [11.022, 6.164, 5.788], [14.685, 1.479, 2.276], [7.09, 4.76, 0.855], [1.211, 14.643, 3.271], [14.333, 8.079, 1.061], [12.83, 13.463, 5.547], [0.654, 12.519, 0.261], [11.94, 4.782, 7.464], [4.497, 4.723, 9.532], [9.718, 9.74, 5.704], [7.226, 11.904, 12.632], [12.387, 1.007, 5.553], [0.2, 12.763, 6.122], [4.802, 3.138, 3.581], [7.378, 7.513, 5.775]], "Te": [[7.552, 9.591, 4.38], [10.409, 9.795, 12.291], [9.555, 14.55, 10.716], [14.262, 6.055, 10.225], [6.899, 1.591, 4.143], [14.673, 7.685, 6.421], [12.667, 11.001, 8.835], [9.397, 11.815, 13.857], [8.306, 10.832, 8.97], [7.403, 4.141, 6.832], [12.016, 6.38, 13.282], [8.984, 13.13, 3.263], [6.671, 3.63, 10.211], [0.984, 13.505, 10.099], [12.603, 13.108, 2.998], [3.763, 6.924, 10.538], [0.194, 9.153, 12.272], [5.271, 3.814, 14.185], [11.875, 9.816, 4.411], [1.386, 3.514, 2.397], [1.28, 5.305, 13.583], [6.023, 0.835, 7.989], [1.848, 9.088, 1.28], [5.196, 7.556, 7.022], [12.457, 2.238, 3.337], [1.042, 10.981, 4.494], [7.33, 0.28, 0.094], [9.862, 0.957, 6.455], [4.542, 0.281, 11.432], [12.698, 9.947, 0.747], [9.328, 3.55, 0.774], [1.43, 0.158, 5.788], [9.891, 4.841, 3.945], [2.548, 3.273, 10.175], [0.323, 3.512, 6.778], [12.513, 2.804, 14.147], [5.139, 7.939, 0.248], [1.462, 1.392, 13.495], [9.96, 7.54, 9.297], [4.435, 6.833, 2.748], [9.15, 2.891, 12.893], [13.511, 6.304, 2.656], [9.294, 8.196, 1.283], [3.497, 3.89, 5.629], [4.518, 11.796, 8.651], [4.693, 12.757, 5.094], [1.529, 9.802, 8.785], [12.659, 1.412, 9.473], [5.622, 9.901, 12.255], [7.933, 6.793, 12.43], [10.51, 4.827, 9.52], [5.326, 11.402, 1.278], [13.331, 13.56, 14.241]]}}, "structure_relaxed_by_dft": {"cubic_cell_side_angstrom": 14.807, "positions_angstrom": {"Si": [[1.52, 10.525, 14.053], [0.255, 12.619, 2.692], [0.156, 11.831, 8.348], [12.758, 7.473, 4.845], [4.866, 13.506, 2.646], [9.472, 7.642, 6.8], [14.131, 5.627, 7.733], [3.138, 0.159, 1.992], [8.571, 13.531, 5.691], [14.085, 1.116, 0.018], [10.931, 14.605, 8.585], [5.988, 13.078, 14.204], [14.375, 7.159, 13.763], [6.099, 4.925, 2.947], [1.745, 5.502, 11.08], [7.388, 6.889, 0.026], [2.319, 14.2, 14.72], [5.181, 5.032, 7.226], [3.949, 13.41, 13.231], [3.369, 11.218, 12.587], [11.013, 8.456, 14.225], [6.954, 14.478, 2.458], [12.865, 2.606, 7.196], [7.612, 5.481, 4.623], [2.59, 11.572, 10.348], [11.546, 12.665, 7.412], [5.706, 13.767, 9.659], [7.073, 4.388, 12.526], [7.701, 12.828, 10.437], [9.483, 11.736, 6.931], [6.399, 14.41, 5.83], [3.572, 2.458, 1.67], [11.02, 6.172, 5.799], [14.667, 1.489, 2.288], [7.021, 4.694, 0.827], [1.209, 14.675, 3.303], [14.291, 8.092, 1.103], [12.855, 13.477, 5.568], [0.637, 12.528, 0.29], [11.942, 4.786, 7.46], [4.54, 4.696, 9.5], [9.744, 9.73, 5.713], [7.189, 11.896, 12.588], [12.383, 1.023, 5.53], [0.224, 12.745, 6.133], [4.821, 3.077, 3.566], [7.375, 7.498, 5.726]], "Te": [[7.591, 9.589, 4.357], [10.449, 9.851, 12.219], [9.57, 14.527, 10.699], [14.273, 6.098, 10.195], [6.966, 1.578, 4.187], [14.755, 7.672, 6.399], [12.663, 10.909, 8.772], [9.364, 11.811, 13.818], [8.248, 10.819, 8.939], [7.523, 4.166, 6.782], [12.011, 6.394, 13.206], [8.901, 13.062, 3.242], [6.667, 3.554, 10.213], [0.909, 13.452, 10.159], [12.561, 13.08, 3.048], [3.811, 6.897, 10.53], [0.248, 9.153, 12.318], [5.196, 3.717, 14.185], [11.929, 9.839, 4.46], [1.334, 3.543, 2.37], [1.294, 5.318, 13.577], [5.999, 0.848, 7.968], [1.826, 9.093, 1.355], [5.262, 7.563, 7.086], [12.407, 2.228, 3.295], [1.045, 10.983, 4.467], [7.378, 0.3, 0.085], [9.866, 0.936, 6.463], [4.506, 0.318, 11.427], [12.633, 9.938, 0.72], [9.211, 3.409, 0.805], [1.463, 0.148, 5.829], [9.943, 5.149, 3.759], [2.53, 3.298, 10.136], [0.348, 3.504, 6.803], [12.492, 2.826, 14.266], [5.054, 7.845, 0.26], [1.419, 1.365, 13.465], [9.942, 7.516, 9.274], [4.351, 6.716, 2.754], [9.156, 2.967, 12.872], [13.55, 6.297, 2.711], [9.252, 8.156, 1.192], [3.588, 3.827, 5.66], [4.468, 11.811, 8.703], [4.69, 12.743, 5.049], [1.536, 9.772, 8.868], [12.69, 1.391, 9.442], [5.606, 9.88, 12.294], [7.897, 6.813, 12.369], [10.537, 4.803, 9.538], [5.328, 11.445, 1.251], [13.305, 13.554, 14.221]]}}, "run_times": ["melt and quench on a learned NEP in LAMMPS, and an anneal on PET-MAD-S 1.6, 6 runs (100 atoms): 819 to 846 s each on 4 vCPUs (AMD EPYC).", "r²SCAN+rVV10 relaxation in VASP, 6 runs (100 atoms): 345 to 950 s each on 16 vCPUs (AMD EPYC, Intel Xeon).", "r²SCAN response to a field in VASP, 4 runs (100 atoms): 1,319 to 2,575 s each on 16 vCPUs (AMD EPYC).", "r²SCAN+rVV10 force constants in VASP, 4 runs (100 atoms): 460 to 742 s each on 16 vCPUs (AMD EPYC).", "r²SCAN+rVV10 elastic constants in VASP, 6 runs (100 atoms): 591 to 1,138 s each on 16 vCPUs (AMD EPYC).", "HSE06 levels in VASP, 4 runs (100 atoms): 125 to 269 s each on 16 vCPUs (AMD EPYC, Intel Xeon).", "r²SCAN optical spectrum in VASP, 4 runs (100 atoms): 526 to 951 s each on 16 vCPUs (AMD EPYC, Intel Xeon)."]}